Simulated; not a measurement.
{"formula": "In6SbO12", "space_group": "R-3", "property": "surface energy and work function", "of": {"face": "(0 0 0 1)", "termination": "3 O, with 3 O at 0.46 Å and 3 In at 0.87 Å beneath it as cut"}, "method": {"name": "r²SCAN on a slab", "program": "dft", "known_error": "In our r²SCAN tests on four faces of Fe and Ni, work functions were 0.25 to 1.0 eV too low, and Fe's mean surface energy matched measurement; other magnets' are untested."}, "notes": ["The slab was started in the crystal's magnetic order, and no other was tried at the face.", "The surface stress is rough: in our test on one face of a metal, it went from 0.8 to 1.9 N/m with the mesh and the thickness.", "The cut breaks 15.4 In–O (2.19 to 2.28 Å) bonds per nm², for the two new faces together.", "The slab is bare and stoichiometric. A learned potential (PET-OMat) chose its cut and starting positions, from which r²SCAN relaxed it. A reconstruction may have been missed, and no other thickness was tried.", "The values leave out spin–orbit coupling.", "The remaining notes are on the crystal's structure and ground state.", "r²SCAN can give a metal moments that are too large, or that the real one lacks, and can choose the wrong order."], "caution": "Some of these results are doubtful; see the notes after them.", "structure": {"cell": {"a": 9.501, "c": 8.965}, "sites": [["In", "18f", 0.0416, 0.2552, 0.6491], ["Sb", "3a", 0, 0, 0], ["O", "18f", 0.0271, 0.2195, 0.3969], ["O", "18f", 0.0312, 0.1926, 0.885]], "relaxed_in": "r²SCAN", "starting_structure": "a calculated one from the Alexandria database", "slab": {"atoms": 76, "thickness_A": 12.0, "surface_cell": {"a": 9.5, "b": 9.5, "gamma": 60.0}}}, "values": {"surface_energy_J_per_m2": 0.77, "work_function_eV": null, "tensile_surface_stress_averaged_over_directions_N_per_m": 3.0, "outer_atoms_move_out_from_slab_middle_A": {"O": 0.0}}, "ground_state": {"method": "r²SCAN", "program": "dft", "energy_above_hull_meV_per_atom": 68, "magnetic_order": "ferromagnetic"}, "notes_on_the_results": {"notes": ["The crystal has next to no gap, but the slab has one of 0.43 eV, and its Fermi level is taken at the middle of that. So its levels are unreliable, and aren't given as values.", "By its gap, even the slab's middle seems to have lost the crystal's carriers. So the surface energy and stress may depend on the slab's thickness, and needn't be a thick crystal's.", "The remaining notes are on the crystal's structure and ground state.", "The ground state's Fermi level lies about 0.1 eV below a gap of about 1.9 eV, with 1 hole between them for every 19 atoms. The crystal's carriers and moments are those of holes in its anions' p bands. A functional without exact exchange spreads such holes too far, and so can a hybrid on the same symmetric structure. A real crystal would probably trap them, on single anions or in bonds between two, and not be a magnetic metal."]}, "run_times": {"this_property": ["The learned potential PET-OMat, first guess at the structure, which DFT may not use (19 atoms): 8 s on 4 vCPUs (Intel Xeon).", "The learned potential PET-OMat, screening and relaxations of candidate slabs, 6 runs: from 9 s (at most 96 atoms) to 4.3 min (at most 96 atoms, 12 faces) on 16 vCPUs (Intel Xeon), summing to 11 min.", "r²SCAN relaxation in a fixed cell, 4 runs (spin-polarised, cell with vacuum): from 56 s (76 atoms, 16 k-points, 9 steps) to 22 min (114 atoms, 12 k-points, 8 steps) on 16 vCPUs, summing to 46 min.", "r²SCAN single point, 7 runs (spin-polarised): from 70 s (19 atoms, 792 k-points) to 19 min (114 atoms, 27 k-points, cell with vacuum) on 16 vCPUs, summing to 39 min.", "r²SCAN single point with band energies, 2 runs (spin-polarised, cell with vacuum): 1.9 min (76 atoms, 36 k-points, bands at 6 k-points) and 6.2 min (114 atoms, 28 k-points, bands at 17 k-points) on 16 vCPUs.", "Together these used 28 vCPU-hours.", "These runs were for 4 cuts of its faces together."]}}